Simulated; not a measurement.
{"formula": "Ba2PtBi6", "space_group": "P-3m1", "property": "optical response and colour of a metal", "method": {"name": "r²SCAN+rVV10", "program": "dft", "known_error": "In our tests on 21 metals, its reflectance near 633 nm missed the measured one by 4 percentage points in the median, but by 19 to 28 in copper, TiN and AuAl₂, and in an earlier test by 38 in VN."}, "notes": ["The spectrum is that of independent particles, without local fields or spin–orbit coupling. The free electrons' damping isn't calculated, but taken as 0.1 eV. The transitions between bands are smeared by 0.1 eV, and their lifetimes, which would smooth peaks and dips, are left out.", "A reflectance is a flat surface's at normal incidence, and the colour is that of its mirror reflection in daylight. They and ε are means over polarisations. The film is free-standing and has that mean ε, and the sunlight is AM1.5G. The sphere is far smaller than the wavelength, and a value for a range is a mean over photon energy.", "The lowest plasmon is taken as the first energy at which ε₁ rises through zero with an ε₂ under 2, or under 5 if that zero is sharp. The strongest peak of energy loss can lie far higher. Over 8 eV ε₁ often grazes zero, so the plasmon can be many eV wide, and another zero could have counted. Its energy hasn't been tested against measurement."], "values": {"unscreened_plasma_energy_of_free_electrons_eV": 3.57, "least_unscreened_plasma_energy_over_polarisations_eV": 2.97, "polarisation_of_plasmon_and_onset": "across c", "lowest_plasmon_eV": 10.26, "interband_onset_eV": null, "reflectance_percent": {"450 nm": 55, "550 nm": 61, "633 nm": 65, "650 nm": 65}, "permittivity_at_633_nm": {"ε1": -8.7, "ε2": 21}, "interband_ε2": {"0.5 eV": 83, "0.75 eV": 52, "1 eV": 50, "1.25 eV": 35, "1.5 eV": 27, "2 eV": 20, "3 eV": 11, "5 eV": 6.7}, "plasmonic_quality_−ε1/ε2_at_633_nm": 0.42, "colour_CIELAB": {"L*": 83, "a*": 1, "b*": 6, "C*": 6}, "sunlight_absorbed_by_an_opaque_piece_percent": 36, "daylight_through_a_10_nm_film_percent": 26, "width_of_hyperbolic_range_eV": 0.0, "absorption_of_a_small_sphere_in_water_um2_per_um3": {"400 to 700 nm": 18, "700 to 1350 nm": 4.1}, "mean_interband_ε2_from_800_to_2500_nm": 47}, "structure": {"cell": {"a": 7.263, "c": 6.29}, "sites": [["Ba", "2d", "1/3", "2/3", 0.2138], ["Pt", "1a", 0, 0, 0], ["Bi", "6i", 0.1728, 0.8272, 0.7127]], "relaxed_in": "r²SCAN+rVV10", "starting_structure": "a calculated one from the Alexandria database"}, "ground_state": {"method": "r²SCAN+rVV10", "program": "dft", "energy_above_hull_meV_per_atom": 97, "magnetic_order": "none"}, "notes_on_the_results": {"notes": ["The free electrons' plasma energy is 3.57 eV (3.8 across c and 3.0 along c). The plasmon is given for light polarised across c, where the crystal conducts best. With the transitions between bands, the lowest plasmon lies at 10.26 eV, where that polarisation's ε₁ rises through zero and ε₂, with the free electrons' part, is 0.98.", "For light polarised across c, the ε₂ of the transitions between bands is already over 1 at 0.3 eV, the lowest energy that is looked at, so no onset is given. A clear window, in which it stays under 1 just above the plasmon, is looked for only where the plasmon lies under 5 eV.", "At 633 nm, by axis, ε is −13 + 19i across c and −0.63 + 25i along c. Depending on the polarisation, it reflects 68% across c and 58% along c, a contrast of 10 points.", "The absorption of a small sphere of it in water has no strong, clear peak between 0.5 and 5 eV, but rises to 78 μm² per μm³ by 5 eV. The sphere's plasmon needs ε₁ near −3.5 and a small ε₂.", "From 0.76 eV to 1.93 eV, ε₁ is negative for one polarisation and positive for another, and that is the widest of several such stretches. But to count as hyperbolic it has to be larger in size than ε₂ in both, and no such range is 0.05 eV wide. Within that stretch it comes nearest at 1.01 eV, where ε is −16 + 60i across c and 8.8 + 33i along c."]}, "run_times": {"this_property": ["r²SCAN+rVV10 single point with independent-particle optics (9 atoms, 243 k-points, 159 bands, k·p interpolation between the k-points): 1.8 min on 4 vCPUs (AMD EPYC)."]}}